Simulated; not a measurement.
{"formula": "LuCu3S3", "space_group": "R-3", "property": "electric field gradients and quadrupole couplings", "method": {"name": "r²SCAN", "program": "dft", "known_error": "In our tests on 74 crystals, 83 quadrupole couplings of various elements lay typically 10% from the measured ones, and within 25% four times in five, though small ones can be far off."}, "notes": ["The gradients are for atoms at rest. Vzz is the tensor's principal value of largest size. A coupling is the size of eQVzz/h, for the isotope's tabulated quadrupole moment Q (Stone, IAEA, INDC(NDS)-0833, 2021).", "Spin–orbit coupling is left out, which can move the gradients at and beside Lu. In our tests it moved some heavy elements' by next to nothing, and Bi's in Bi₂Se₃ by over half.", "The remaining notes are on the crystal's structure and ground state.", "r²SCAN puts Cu's and Ag's filled d levels too high, so such a compound's gap is typically 0.6 to 1.1 eV too narrow, and can close."], "caution": "The crystal's structure or ground state is in some doubt; see the notes after the results.", "values": {"sites": {"Lu": {"Vzz_1e21_V_per_m2": 1.61, "asymmetry": 0.0, "isotope": "175Lu", "quadrupole_coupling_size_MHz": 136, "highest_NQR_line_MHz": 29.1}, "Cu": {"Vzz_1e21_V_per_m2": 1.18, "asymmetry": 0.65, "Vzz_axis": "towards a neighbouring S", "isotope": "63Cu", "quadrupole_coupling_size_MHz": 6.3, "highest_NQR_line_MHz": 3.36}, "S": {"Vzz_1e21_V_per_m2": 1.02, "asymmetry": 0.12, "isotope": "33S", "quadrupole_coupling_size_MHz": 1.72, "highest_NQR_line_MHz": 0.862}}}, "structure": {"cell": {"a": 6.612, "c": 18.821}, "sites": [["Lu", "6c", 0, 0, 0.1663], ["Cu", "18f", 0, 0.3374, 0.376], ["S", "18f", 0.0013, 0.6691, 0.7513]], "relaxed_in": "r²SCAN", "starting_structure": "a calculated one from the Materials Project"}, "ground_state": {"method": "r²SCAN", "program": "dft", "energy_above_hull_meV_per_atom": 8, "magnetic_order": "none"}, "notes_on_the_results": {"notes": ["By Löwdin's projections, Cu's d orbitals hold 9.81 electrons, and dxy + dx²−y² − (dxz + dyz)/2 − dz² is +0.01, with z along the axis of Vzz. These counts move charge from anions to cations, so they compare only between sites with like neighbours, and to about 0.03 electron. A positive imbalance makes Vzz more positive, but uneven p orbitals, which aren't counted, often outweigh it.", "The remaining notes are on the crystal's structure and ground state.", "Only estimates put some other structures of this formula higher, so one may still be lower. They rest partly on a stored DFT result in the DFT code's r²SCAN+rVV10, shifted by a fit to the scale of the DFT code's r²SCAN, and partly on a structure that a learned potential relaxed, and DFT didn't."]}, "run_times": {"this_property": ["r²SCAN single point with electric field gradients (14 atoms, 196 k-points): 46 s on 4 vCPUs (Intel Xeon).", "r²SCAN single point (14 atoms, 196 k-points): 58 s on 4 vCPUs (Intel Xeon).", "Together these used 6.9 vCPU-minutes."]}}